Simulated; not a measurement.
{"conductor": "Mo (bcc)", "boundary": "Σ3 (111)[1-10] symmetric tilt boundary", "disorientation_deg": 60.0, "guest": "Al", "series": ["The resistance that guests add to the Σ3 (111)[1-10] symmetric tilt boundary of Mo (bcc)", "The resistance that Al adds to conductors' grain boundaries"], "method": "Landauer transmission at zero bias between two semi-infinite perfect crystals, from plane-wave PAW DFT in our DFT code, in r²SCAN, PBEsol and LAK (the meta-GGA of Lebeda, Aschebrock and Kümmel), all on one structure. The junction's potential comes from a slab of 53 atoms, with about 15 Å or more of each crystal, k-points that span 38 Å or more, a Gaussian smearing of 0.1 eV and no search for lower electronic states. Each crystal's potential comes from a bulk run of its own. The plane waves fade out smoothly around 450 eV in r²SCAN, 300 eV in PBEsol and 570 eV in LAK. The conductance per area, G, is averaged over the electrons' energies at 300 K, with the atoms at rest, and is summed over 1,430 inequivalent k-points in r²SCAN, which the program refined. With G₁ and G₂ the perfect crystals' ballistic conductances, the specific resistance is 1/G − (1/G₁ + 1/G₂)/2, a formula that takes the arriving electrons' directions to be randomised. 1 fΩ m² is 10⁻¹⁵ Ω m². Those sizes and methods are of the cell with 5.82 guests per nm². The clean boundary has the same cutoffs, in its own repeat.", "structure_found_by": "The clean boundary is flat, ordered and at 0 K. 2,861 trials on interatomic potentials, ranked by the learned potential PET-MAD, proposed its forms. r²SCAN relaxed the best in a periodic bicrystal, whose boundaries are about 14 Å apart, and this is the lowest that ended soundly, or the simplest that ties with it. It was then set between two perfect crystals at r²SCAN's lattice, which were held at the offset of that bicrystal's grains, and r²SCAN relaxed the 19 Å between them again, in a slab with about 7 Å or more of each. At 1.45 guests per nm², a learned potential proposed the guest's sites, r²SCAN relaxed 8 of them, and the lowest sound one was taken. Each denser cell starts from that site in a smaller repeat, with no new search, so it needn't be the lowest form at its coverage, and whether it would form wasn't calculated. Every cell was relaxed as a bicrystal with guests at one of its two boundaries, whose grains could part and slide, and then between perfect crystals as the clean one was. The guests are an ordered array, and not a random one. The dilute guest had no moment over 0.1 μB, so no cell has spin.", "tests": "On 15 ordered grain boundaries in 11 conductors, 25 Å of each crystal in the slab changed the resistance by at most 0.5%. Relaxing a region about 10 Å thicker around each of those boundaries changed its resistance by at most 2%. As a second code, SIESTA with TBtrans repeated 200 of our smaller ordered boundaries in PBEsol, on the same structures and by the same formula. Of those, 95 had a guest, and 183 were drawn at random. It gave no result on 2 more. Our DFT code's whole resistance differed from SIESTA's by a median 1.3%, and by at most 20%. In seven null tests, in which the guest was the host's own atom in a shaken supercell, the resistance came within 1.5% of the clean boundary's, and our margin for a real change is twice that. Without the refined run, what the guests add in the main method moved by a median 0.2% of the clean boundary's resistance, and by at most 3%, in 51 cells of 19 cases. A null test at copper's coherent twin was then 3.6% off, so without that run the margin is 7% at a boundary that reflects under a tenth.", "lab_check": "We found no usable measurement of what a known amount of an impurity adds to a boundary's resistance. On elemental metals' clean boundaries this method missed its lab check, as in earlier studies, since real polycrystals resisted up to several times as much.", "the_dilute_site": {"about": "In r²SCAN, PBEsol and RPBE, on r²SCAN's structures, scaled to each method's lattice, at a fixed length and at 0 K. A negative energy favours the boundary over the guest's lowest site in the bulk. In 20 tests, twice the area moved such an energy by about 0.04 eV on average (3 to 6% of the mean size), and by 0.2 eV at most. The lab check above isn't of these energies.", "sort": "in place of Mo", "distance_from_the_boundary's_plane_A": 0.01, "segregation_energy_eV": {"r²SCAN": -0.24, "PBEsol": -0.13, "RPBE": -0.19}}, "by_coverage": [{"guests_per_nm2": 1.45, "guests'_spacing_along_their_rows_and_between_those_A": [8.9, 7.7], "doubts": ["Some of these results are doubtful; see the notes after them."], "results": {"r²SCAN": {"specific_resistance_fOhm_m2": 0.831, "conductance_per_fOhm_m2": 0.6034, "perfect_crystal's_ballistic_conductance_per_fOhm_m2": 1.21, "percent_of_channels_reflected": 50.1, "program's_estimate_of_the_k_sum's_error_in_the_conductance_percent": 0.9}, "PBEsol": {"specific_resistance_fOhm_m2": 0.815, "conductance_per_fOhm_m2": 0.6198, "perfect_crystal's_ballistic_conductance_per_fOhm_m2": 1.25, "percent_of_channels_reflected": 50.5, "program's_estimate_of_the_k_sum's_error_in_the_conductance_percent": 0.8}, "LAK": {"specific_resistance_fOhm_m2": 0.865, "conductance_per_fOhm_m2": 0.5794, "perfect_crystal's_ballistic_conductance_per_fOhm_m2": 1.16, "percent_of_channels_reflected": 50.1, "program's_estimate_of_the_k_sum's_error_in_the_conductance_percent": 0.9}}, "clean_boundary's_specific_resistance_fOhm_m2": {"r²SCAN": 0.787, "PBEsol": 0.772, "LAK": 0.807}, "added_resistance_fOhm_m2": {"r²SCAN": 0.044, "PBEsol": 0.043, "LAK": 0.058}, "added_as_percent_of_the_clean": {"r²SCAN": 6, "PBEsol": 6, "LAK": 7}, "agreement": "All 3 methods with a value have it raise the resistance, by 6% to 7%.", "in_r²SCAN": {"guest's_neighbours_within_1.25_times_its_shortest_bonds_A": {"Mo": [2.8, 2.81, 2.84, 2.84, 2.86, 2.88, 2.95, 2.96, 3.08, 3.1, 3.19, 3.21, 3.29, 3.3]}, "widening_over_the_clean_boundary_A": 0.0, "grains'_slide_from_the_start_A": 0.01, "largest_change_in_a_distance_under_3.5_A_from_the_start_A": 0.06, "guest's_Bader_charge_e": 0.89}, "notes_on_the_results": {"doubts": ["In r²SCAN and PBEsol and LAK this cell or the clean one lacks the second, refined self-consistent run, so their difference is less sure."]}}, {"guests_per_nm2": 2.91, "guests'_spacing_along_their_rows_and_between_those_A": [4.5, 7.7], "doubts": ["Some of these results are doubtful; see the notes after them."], "results": {"r²SCAN": {"specific_resistance_fOhm_m2": 0.922, "conductance_per_fOhm_m2": 0.5717, "perfect_crystal's_ballistic_conductance_per_fOhm_m2": 1.21, "percent_of_channels_reflected": 52.7, "program's_estimate_of_the_k_sum's_error_in_the_conductance_percent": 0.7}, "PBEsol": {"specific_resistance_fOhm_m2": 0.881, "conductance_per_fOhm_m2": 0.5953, "perfect_crystal's_ballistic_conductance_per_fOhm_m2": 1.25, "percent_of_channels_reflected": 52.4, "program's_estimate_of_the_k_sum's_error_in_the_conductance_percent": 0.7}, "LAK": {"specific_resistance_fOhm_m2": 0.996, "conductance_per_fOhm_m2": 0.5385, "perfect_crystal's_ballistic_conductance_per_fOhm_m2": 1.16, "percent_of_channels_reflected": 53.7, "program's_estimate_of_the_k_sum's_error_in_the_conductance_percent": 0.9}}, "clean_boundary's_specific_resistance_fOhm_m2": {"r²SCAN": 0.787, "PBEsol": 0.772, "LAK": 0.807}, "added_resistance_fOhm_m2": {"r²SCAN": 0.135, "PBEsol": 0.108, "LAK": 0.189}, "added_as_percent_of_the_clean": {"r²SCAN": 17, "PBEsol": 14, "LAK": 23}, "agreement": "All 3 methods with a value have it raise the resistance, by 14% to 23%.", "in_r²SCAN": {"guest's_neighbours_within_1.25_times_its_shortest_bonds_A": {"Mo": [2.8, 2.83, 2.84, 2.84, 2.85, 2.9, 2.91, 2.93, 3.11, 3.13, 3.14, 3.22, 3.23, 3.27]}, "widening_over_the_clean_boundary_A": -0.01, "grains'_slide_from_the_start_A": 0.14, "largest_change_in_a_distance_under_3.5_A_from_the_start_A": 0.13, "guest's_Bader_charge_e": 0.91}, "notes_on_the_results": {"doubts": ["In r²SCAN and PBEsol and LAK this cell or the clean one lacks the second, refined self-consistent run, so their difference is less sure."]}}, {"guests_per_nm2": 5.82, "guests'_spacing_along_their_rows_and_between_those_A": [4.5, 3.9], "doubts": ["Some of these results are doubtful; see the notes after them."], "results": {"r²SCAN": {"specific_resistance_fOhm_m2": 1.39, "conductance_per_fOhm_m2": 0.4516, "perfect_crystal's_ballistic_conductance_per_fOhm_m2": 1.21, "percent_of_channels_reflected": 62.7, "program's_estimate_of_the_k_sum's_error_in_the_conductance_percent": 0.7}, "PBEsol": {"specific_resistance_fOhm_m2": 1.34, "conductance_per_fOhm_m2": 0.4662, "perfect_crystal's_ballistic_conductance_per_fOhm_m2": 1.25, "percent_of_channels_reflected": 62.7, "program's_estimate_of_the_k_sum's_error_in_the_conductance_percent": 0.7}, "LAK": {"specific_resistance_fOhm_m2": 1.47, "conductance_per_fOhm_m2": 0.429, "perfect_crystal's_ballistic_conductance_per_fOhm_m2": 1.16, "percent_of_channels_reflected": 63.1, "program's_estimate_of_the_k_sum's_error_in_the_conductance_percent": 0.8}}, "clean_boundary's_specific_resistance_fOhm_m2": {"r²SCAN": 0.787, "PBEsol": 0.772, "LAK": 0.807}, "added_resistance_fOhm_m2": {"r²SCAN": 0.602, "PBEsol": 0.573, "LAK": 0.664}, "added_as_percent_of_the_clean": {"r²SCAN": 77, "PBEsol": 74, "LAK": 82}, "agreement": "All 3 methods with a value have it raise the resistance, by 74% to 82%.", "in_r²SCAN": {"guest's_neighbours_within_1.25_times_its_shortest_bonds_A": {"Mo": [2.84, 2.84, 2.85, 2.85, 2.85, 2.85, 2.85, 2.85, 3.15, 3.15, 3.15, 3.16, 3.16, 3.16]}, "widening_over_the_clean_boundary_A": -0.07, "grains'_slide_from_the_start_A": 0.3, "largest_change_in_a_distance_under_3.5_A_from_the_start_A": 0.15, "guest's_Bader_charge_e": 0.93}, "notes_on_the_results": {"doubts": ["In r²SCAN and PBEsol and LAK this cell or the clean one lacks the second, refined self-consistent run, so their difference is less sure."]}}], "the_boundary": {"about": "In r²SCAN, for the clean boundary in the periodic bicrystal. A bond joins atoms within 3.8 Å. An atom is disturbed if its neighbours lie, as a root mean square, over a tenth of the shortest bond from their places in either grain.", "lattice_constants_A": [3.151, 3.151, 3.151], "energy_J_m2": 2.026, "excess_volume_A3_per_A2": 0.26, "repeat's_area_A2": 17.2, "the_boundary's_plane_is": "no mirror or glide plane", "disturbed_atoms_per_nm2": 29.1, "net_bonds_missing_per_nm2": 23.3, "shortest_distances_A": {"bicrystal": {"Mo–Mo": 2.44}, "bulk": {"Mo–Mo": 2.73}}}, "structure_at_5.82_guests_per_nm2": {"guest's_place_among_the_atoms_between_counted_from_0": 10, "repeat_in_the_plane_A": [[4.4559, 0.0, 0.0], [2.2279, 3.8589, 0.0]], "lower_crystal": {"fills_the_heights_below_A": 4.235, "vectors_A": [[2.2279, -3.8589, 0.0], [4.4559, 0.0, 0.0], [2.2279, -1.2863, 0.9096]], "atoms_A": [["Mo", 1.111, 0.629, 6.509]]}, "atoms_between_A": [["Mo", 5.567, 3.202, 4.697], ["Mo", 3.339, 1.916, 5.591], ["Mo", 1.111, 0.63, 6.512], ["Mo", 5.567, 3.202, 7.411], ["Mo", 3.34, 1.916, 8.327], ["Mo", 1.112, 0.63, 9.243], ["Mo", 5.568, 3.203, 10.135], ["Mo", 3.34, 1.917, 11.037], ["Mo", 1.112, 0.631, 12.053], ["Mo", 5.569, 3.204, 12.649], ["Al", 3.342, 1.918, 13.88], ["Mo", 5.571, 3.205, 15.112], ["Mo", 1.116, 0.633, 15.707], ["Mo", 3.344, 1.919, 16.723], ["Mo", 5.572, 3.206, 17.625], ["Mo", 1.116, 0.633, 18.517], ["Mo", 3.344, 1.92, 19.434], ["Mo", 5.573, 3.206, 20.349], ["Mo", 1.117, 0.634, 21.248], ["Mo", 3.345, 1.92, 22.169], ["Mo", 5.573, 3.207, 23.063]], "upper_crystal": {"fills_the_heights_above_A": 23.526, "vectors_A": [[-2.2279, 3.8589, 0.0], [-4.4559, 0.0, 0.0], [-2.2279, 1.2863, 0.9096]], "atoms_A": [["Mo", 5.573, 3.207, 20.342]]}}, "run_times": ["r²SCAN relaxation between two leads, in our DFT code, 2 runs (37 atoms): 53 to 70 s each on 16 vCPUs (AMD EPYC).", "r²SCAN relaxation of a bicrystal and its third vector, in our DFT code (120 atoms): 331 s on 32 vCPUs (Intel Xeon).", "r²SCAN relaxation of a bicrystal and its third vector, in our DFT code (120 atoms): 15 s on one H200.", "r²SCAN relaxation between two leads, in our DFT code, 2 runs (74 to 148 atoms): 91 to 231 s each on 32 vCPUs (AMD EPYC).", "r²SCAN transmission in our DFT code (212 atoms): 374 s on one H100.", "PBEsol transmission in our DFT code, 2 runs (106 to 212 atoms): 1,075 to 4,214 s each on 32 vCPUs (AMD EPYC).", "LAK transmission in our DFT code, in which at least one calculation stopped for want of memory (212 atoms): 1,134 s on 32 vCPUs (AMD EPYC 9755).", "LAK transmission in our DFT code (212 atoms): 434 s on one H100.", "r²SCAN transmission in our DFT code, 2 runs (53 atoms): 721 to 1,336 s each on 16 vCPUs (AMD EPYC, Intel Xeon).", "PBEsol transmission in our DFT code, 2 runs (53 atoms): 597 to 603 s each on 16 vCPUs (AMD EPYC).", "LAK transmission in our DFT code, 2 runs (53 atoms): 1,192 to 1,828 s each on 16 vCPUs (AMD EPYC).", "r²SCAN relaxation of a bicrystal and its third vector, in our DFT code, 4 runs (30 to 60 atoms): 35 to 368 s each on 16 vCPUs (AMD EPYC).", "r²SCAN transmission in our DFT code (106 atoms): 2,740 s on 32 vCPUs (Intel Xeon).", "LAK transmission in our DFT code (106 atoms): 3,850 s on 32 vCPUs (Intel Xeon)."]}